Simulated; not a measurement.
{"material": "amorphous SiO₂/largely crystalline HfO₂ with an oxide layer of 75% Li and 25% Al", "family": "dipole layers between amorphous silica and largely crystalline hafnia", "design": {"dopant": "Al", "codopant": "Li", "share": 75}, "added_cations_1e14_per_cm2": {"Al": 1.81, "Li": 5.44}, "method": "Learned potentials made this structure. NEP89 quenched the two films, and PET-MAD relaxed them, and then, with every mass set to 25 u, melted the middle of the stack at 5000 K, held it at 3200 K for 4.5 ps, cooled it to 1400 K in 9 ps and then to 100 K, and relaxed it. r²SCAN at 500 eV (PAW, Γ point, dipole correction) then relaxed it for up to 12 steps, towards 0.12 eV/Å. Atoms tagged 0 stayed where the potentials put them, and those tagged 2 moved as one body. The undoped stacks' and crystalline oxides' values were calculated beforehand in the DFT code, with the same PAW files. A threshold shift is the vacuum step of a blank, which is the same stack with a layer of HfO₂, less this stack's.", "check_against_measurements": "This method missed its check: for six elements, differences between mean shifts were 0.32 V off, where 0.25 was allowed and predicting no change gives 0.44. That supports a large change's direction, and not its size. The other quantities are unchecked. Measured with Al alone, in other stacks: +40 mV for each 10¹⁴/cm² (Suarez-Segovia et al., IEEE Electron Device Letters), and +0.12 V for 0.56 nm of its oxide (Zheng et al., IEEE Transactions on Electron Devices, 2022). No measured shift was compared for Li.", "limits": "There is no silicon channel, gate metal or fixed charge, and the layer was put at the interface by hand. The potentials have no explicit long-range electrostatics. PET-MAD's energies favour large dipoles more than r²SCAN's do, so it probably exaggerates differences between layers. The slab's free faces can set its gap. The melt's height is fixed by an assumed volume for each oxide, which the added thickness mostly repeats.", "note": "This is one small glass. Its step scatters from glass to glass by 0.6 to 1.2 V, depending on the layer, so only the mean of many is a prediction. A state's shares are as the DFT code divides it among the atoms, and another division would give other shares.", "zero_of_the_shifts": "The blank only adds HfO₂ to HfO₂, which should shift nothing, yet its vacuum step lies 0.26 ± 0.05 V from that of the stack with no layer, for an unknown cause. So the zero of these shifts is unsure by about that much, and those from the blank were mostly more negative than the measured ones.", "threshold_shift_of_all_cells_V": {"mean": -0.633, "standard_error": 0.081, "cells": 126, "mean_from_the_stack_with_no_layer": -0.372}, "r2SCAN": {"vacuum_step_hafnia_less_silica_eV": -0.688, "slab_gap_eV": 4.271, "highest_filled_state_shares": {"O": 0.95, "Si": 0.0, "Hf": 0.04, "Li": 0.0, "Al": 0.0}, "lowest_empty_state_shares": {"O": 0.4, "Si": 0.01, "Hf": 0.58, "Li": 0.01, "Al": 0.0}, "threshold_shift_V": -0.937, "largest_force_left_eV_per_angstrom": 0.096, "dopants": {"Al": {"effective_coordination_number": 4.44, "oxygen_bond_angstrom": 1.797, "share_of_its_oxygens_on_Si": 0.33, "share_of_its_oxygens_on_Hf": 0.67}, "Li": {"effective_coordination_number": 3.17, "oxygen_bond_angstrom": 1.986, "share_of_its_oxygens_on_Si": 0.47, "share_of_its_oxygens_on_Hf": 0.59}}, "Si_O_Si_bridges": 42, "oxygens_on_one_Si": 12, "O_O_bonds": 0}, "structure_from_the_learned_potentials": {"cell_angstrom": [10.5, 10.5, 28.0], "elements": "O Si O O O O O O O O O O O Si Si Si O O Si Si O O O O Si Si O Si Si O Si O Si O O O O Si O Si Si O O O Si O O O O O Si O O O O O O O Si O Si O Si O O Si Si Si Si O O O O Hf O O O Hf O O O Hf O O Hf O O Hf Hf O O Hf O O O O Hf O O O O Hf Hf O Hf O Hf Hf O Hf O O O Hf O O Hf O O Hf O O O Hf Hf O Hf O O O O Hf Hf O O Hf O O O O O Hf O O O Li Li Li Al O Li Li O Al O O O Li", "tags": "10011000111011110011001000001110011011000111110101101001111000011100110012112122211122112221111112212122222121121222112122112111221221122111222111111111111111", "positions_angstrom": [[5.743, 5.844, 12.434], [8.002, 7.991, 6.179], [7.133, 3.147, 7.55], [8.31, 6.225, 9.417], [1.813, 6.463, 11.084], [8.863, 3.274, 5.642], [6.727, 7.056, 5.792], [1.797, 2.548, 8.629], [0.421, 9.638, 11.92], [7.641, 4.838, 14.159], [6.231, 7.246, 10.268], [3.029, 1.208, 6.715], [0.124, 0.754, 9.895], [4.912, 10.033, 12.255], [0.295, 3.496, 11.96], [6.412, 7.298, 11.944], [7.755, 9.486, 5.517], [6.931, 1.698, 5.293], [5.327, 4.669, 11.395], [1.788, 0.268, 15.624], [6.109, 5.636, 7.925], [7.339, 0.576, 7.653], [0.063, 3.479, 10.311], [2.779, 5.827, 8.531], [5.842, 5.8, 6.338], [6.678, 1.872, 8.42], [9.803, 2.257, 8.098], [6.895, 0.259, 6.095], [3.38, 9.279, 9.66], [3.748, 7.732, 9.882], [1.781, 5.95, 12.65], [10.271, 7.116, 8.31], [10.006, 3.238, 6.779], [2.044, 9.336, 18.221], [5.25, 3.105, 11.8], [5.298, 10.439, 6.097], [6.563, 4.651, 10.284], [6.494, 2.052, 11.516], [10.113, 4.796, 7.225], [2.876, 5.554, 6.931], [8.895, 7.682, 8.968], [7.036, 2.034, 9.964], [7.709, 2.659, 12.351], [3.854, 10.096, 10.988], [0.355, 9.71, 10.324], [8.708, 1.865, 16.936], [8.03, 8.326, 7.764], [3.992, 5.131, 10.638], [1.516, 6.285, 6.346], [1.28, 9.128, 15.632], [8.395, 3.646, 13.472], [4.183, 9.732, 8.263], [0.272, 1.984, 12.321], [0.881, 2.665, 6.13], [4.234, 6.1, 6.207], [9.485, 8.82, 9.968], [3.258, 0.607, 16.314], [1.745, 9.332, 9.546], [3.046, 6.3, 10.036], [3.01, 3.944, 6.737], [10.464, 6.344, 6.886], [6.355, 4.455, 5.523], [4.367, 0.51, 7.3], [0.748, 6.79, 13.606], [6.475, 1.528, 14.644], [6.697, 5.985, 9.38], [2.219, 2.569, 7.049], [7.271, 3.165, 5.937], [0.36, 2.214, 9.308], [6.129, 0.529, 11.822], [9.401, 7.14, 5.88], [5.075, 1.674, 8.203], [4.411, 10.472, 13.705], [9.142, 9.99, 22.279], [7.312, 10.063, 18.718], [9.491, 4.402, 12.419], [5.642, 8.526, 20.886], [9.132, 5.797, 18.62], [2.142, 0.749, 20.699], [2.143, 3.275, 20.887], [7.393, 0.784, 22.655], [7.549, 8.548, 17.462], [0.241, 4.648, 18.422], [9.37, 10.38, 13.952], [7.391, 7.408, 21.175], [3.89, 6.034, 22.647], [2.327, 3.789, 17.187], [4.197, 3.237, 17.446], [2.142, 9.992, 22.28], [3.893, 8.842, 22.707], [9.14, 0.744, 20.696], [5.237, 0.281, 15.516], [9.503, 9.638, 17.625], [7.475, 7.203, 19.094], [0.385, 1.719, 19.075], [9.17, 7.155, 17.035], [8.3, 1.03, 15.148], [3.892, 0.784, 22.65], [2.142, 8.525, 20.888], [5.455, 8.512, 12.393], [5.643, 6.001, 20.694], [2.123, 5.436, 18.518], [3.892, 2.159, 21.18], [9.142, 3.27, 20.891], [5.642, 4.743, 22.276], [7.389, 3.594, 22.705], [3.891, 7.41, 21.177], [2.359, 7.448, 14.906], [7.391, 8.842, 22.702], [3.908, 8.434, 17.563], [3.784, 1.883, 19.019], [0.393, 3.591, 22.705], [1.553, 4.341, 12.5], [5.643, 9.993, 22.279], [9.144, 8.521, 20.887], [0.389, 6.032, 22.655], [8.977, 0.867, 18.589], [5.599, 1.71, 17.149], [9.146, 5.994, 20.694], [2.124, 0.816, 18.489], [2.136, 5.998, 20.697], [3.893, 3.593, 22.705], [1.674, 0.678, 14.12], [0.418, 8.293, 17.401], [0.392, 7.404, 21.181], [3.796, 7.057, 18.997], [5.762, 5.812, 18.482], [4.804, 9.972, 18.178], [0.393, 8.841, 22.707], [7.392, 6.035, 22.647], [0.928, 1.03, 16.769], [2.142, 4.742, 22.278], [7.391, 2.157, 21.181], [0.458, 7.157, 19.048], [7.504, 4.737, 18.341], [0.392, 2.156, 21.179], [5.642, 3.276, 20.885], [6.993, 9.78, 15.923], [5.388, 4.67, 16.751], [7.292, 1.977, 19.14], [5.645, 0.75, 20.698], [9.142, 4.741, 22.279], [0.39, 0.782, 22.651], [9.187, 2.688, 14.474], [4.049, 4.595, 18.92], [9.125, 8.868, 12.672], [8.764, 4.462, 10.453], [7.251, 3.04, 17.466], [0.302, 0.457, 13.099], [3.142, 6.25, 13.509], [6.1, 5.162, 15.018], [8.877, 6.188, 13.409], [2.016, 6.787, 16.809], [5.898, 0.76, 18.775], [3.932, 8.459, 15.547], [5.787, 7.446, 17.246], [7.913, 7.45, 12.418], [0.457, 3.005, 17.24]]}, "structure_after_r2SCAN": {"cell_angstrom": [10.5, 10.5, 28.0], "elements": "O Si O O O O O O O O O O O Si Si Si O O Si Si O O O O Si Si O Si Si O Si O Si O O O O Si O Si Si O O O Si O O O O O Si O O O O O O O Si O Si O Si O O Si Si Si Si O O O O Hf O O O Hf O O O Hf O O Hf O O Hf Hf O O Hf O O O O Hf O O O O Hf Hf O Hf O Hf Hf O Hf O O O Hf O O Hf O O Hf O O O Hf Hf O Hf O O O O Hf Hf O O Hf O O O O O Hf O O O Li Li Li Al O Li Li O Al O O O Li", "tags": "10011000111011110011001000001110011011000111110101101001111000011100110012112122211122112221111112212122222121121222112122112111221221122111222111111111111111", "positions_angstrom": [[5.761, 5.73, 12.424], [8.002, 7.991, 6.179], [7.133, 3.147, 7.55], [8.323, 6.215, 9.41], [1.836, 6.345, 11.083], [8.863, 3.274, 5.642], [6.727, 7.056, 5.792], [1.797, 2.548, 8.629], [0.485, 9.51, 11.876], [7.564, 4.541, 14.277], [6.226, 7.168, 10.28], [3.029, 1.208, 6.715], [0.173, 0.705, 9.876], [4.826, 9.879, 12.284], [0.254, 3.281, 12.044], [6.432, 7.178, 11.949], [7.755, 9.486, 5.517], [6.931, 1.698, 5.293], [5.347, 4.588, 11.362], [1.642, -0.247, 15.732], [6.109, 5.636, 7.925], [7.339, 0.576, 7.653], [-0.013, 3.338, 10.4], [2.779, 5.827, 8.531], [5.842, 5.8, 6.338], [6.678, 1.872, 8.42], [9.803, 2.257, 8.098], [6.895, 0.259, 6.095], [3.374, 9.222, 9.636], [3.765, 7.685, 9.88], [1.785, 5.749, 12.614], [10.271, 7.116, 8.31], [10.006, 3.238, 6.779], [1.892, 8.641, 18.284], [5.218, 3.03, 11.75], [5.298, 10.439, 6.097], [6.608, 4.584, 10.267], [6.421, 1.931, 11.52], [10.113, 4.796, 7.225], [2.876, 5.554, 6.931], [8.895, 7.682, 8.968], [7.008, 1.94, 9.981], [7.626, 2.459, 12.412], [3.792, 9.988, 11.005], [0.385, 9.656, 10.294], [8.552, 1.162, 17.01], [8.03, 8.326, 7.764], [4.037, 5.073, 10.583], [1.516, 6.285, 6.346], [1.176, 8.61, 15.684], [8.324, 3.335, 13.608], [4.183, 9.732, 8.263], [0.273, 1.781, 12.441], [0.881, 2.665, 6.13], [4.234, 6.1, 6.207], [9.476, 8.814, 9.966], [3.113, 0.102, 16.42], [1.743, 9.258, 9.472], [3.074, 6.25, 10.036], [3.01, 3.944, 6.737], [10.464, 6.344, 6.886], [6.355, 4.455, 5.523], [4.367, 0.51, 7.3], [0.75, 6.548, 13.596], [6.313, 0.949, 14.726], [6.721, 5.937, 9.377], [2.219, 2.569, 7.049], [7.271, 3.165, 5.937], [0.359, 2.176, 9.307], [5.99, 0.442, 11.864], [9.401, 7.14, 5.88], [5.075, 1.674, 8.203], [4.221, 10.138, 13.737], [8.992, 9.228, 22.36], [7.155, 9.339, 18.748], [9.462, 4.127, 12.619], [5.492, 7.764, 20.966], [8.994, 5.106, 18.679], [1.992, -0.013, 20.78], [1.993, 2.512, 20.968], [7.242, 0.021, 22.735], [7.425, 7.858, 17.486], [0.113, 3.978, 18.487], [9.274, 10.038, 13.86], [7.241, 6.646, 21.256], [3.74, 5.272, 22.727], [2.196, 3.205, 17.206], [4.019, 2.534, 17.512], [1.992, 9.229, 22.361], [3.743, 8.08, 22.787], [8.99, -0.018, 20.776], [5.083, -0.344, 15.584], [9.384, 8.925, 17.73], [7.336, 6.501, 19.146], [0.229, 1.004, 19.186], [9.044, 6.465, 17.074], [8.143, 0.521, 15.164], [3.742, 0.022, 22.731], [1.992, 7.762, 20.969], [5.504, 8.409, 12.389], [5.493, 5.238, 20.774], [2.004, 4.774, 18.574], [3.742, 1.397, 21.26], [8.992, 2.507, 20.971], [5.492, 3.981, 22.356], [7.239, 2.832, 22.786], [3.74, 6.648, 21.258], [2.337, 7.03, 14.964], [7.241, 8.08, 22.783], [3.79, 7.747, 17.678], [3.6, 1.223, 19.106], [0.243, 2.829, 22.786], [1.54, 4.151, 12.447], [5.493, 9.23, 22.36], [8.994, 7.759, 20.968], [0.239, 5.27, 22.736], [8.85, 0.158, 18.655], [5.463, 0.995, 17.26], [8.995, 5.231, 20.775], [1.984, 0.103, 18.606], [1.986, 5.236, 20.777], [3.742, 2.831, 22.786], [1.511, 0.303, 14.277], [0.297, 7.603, 17.443], [0.241, 6.642, 21.261], [3.646, 6.338, 19.078], [5.626, 5.091, 18.561], [4.568, 9.304, 18.365], [0.242, 8.078, 22.787], [7.241, 5.273, 22.727], [0.763, 0.411, 16.914], [1.992, 3.98, 22.359], [7.241, 1.394, 21.261], [0.334, 6.466, 19.089], [7.373, 4.025, 18.432], [0.242, 1.394, 21.26], [5.492, 2.514, 20.965], [6.864, 9.144, 15.964], [5.252, 3.964, 16.844], [7.156, 1.235, 19.225], [5.494, -0.012, 20.779], [8.992, 3.979, 22.36], [0.24, 0.019, 22.731], [8.965, 2.273, 14.612], [3.907, 3.884, 18.992], [9.214, 8.587, 12.585], [8.717, 4.412, 10.605], [7.09, 2.299, 17.61], [0.234, 0.213, 13.141], [3.15, 5.975, 13.482], [6.046, 4.613, 15.251], [8.739, 5.93, 13.523], [1.991, 6.216, 16.814], [5.766, 0.032, 18.866], [3.881, 8.071, 15.648], [5.633, 6.757, 17.313], [7.947, 7.235, 12.408], [0.352, 2.362, 17.327]]}, "run_times": ["melt and quench of 2 cells with the learned potential PET-MAD, 64 runs (158 atoms): 1,994 to 8,509 s each on 4 vCPUs (AMD EPYC, Intel Xeon).", "r²SCAN relaxation, 126 runs (158 atoms): 89 to 1,089 s each on 16 vCPUs (AMD EPYC, Intel Xeon).", "HSE06 single point, 4 runs (158 atoms): 384 to 628 s each on 16 vCPUs (AMD EPYC, Intel Xeon)."]}